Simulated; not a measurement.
{"formula": "Bi2(SeO3)3", "space_group": "P2_1/c", "property": "point defect", "of": {"defect": "N on O's site", "site": ["O", "4e", 0.4892, 0.0337, 0.3003]}, "method": {"name": "r²SCAN supercell at one k-point, searched from several starting structures in PBEsol, corrected for its size, and set against HSE06's band edges", "program": "VASP 6.6.1, with our DFT code for the band edges and the permittivity, and pydefect 0.10.1 for the correction", "known_error": "Twenty-four acceptors' levels were 0.26 eV from measured ones on average, and mostly too deep; formation energies were 0.5 eV off for Schottky and Frenkel pairs, nearly all in halides, and a like calculation of neutral oxygen vacancies was 0.8 eV off."}, "notes": ["Charges from +1 to −1 were calculated, in a supercell of 112 atoms whose images lie 9.5 Å apart. There, at one mean-value k-point, away from Γ, VASP relaxed ten defect structures with PBEsol, and then, with r²SCAN, the best at each charge that the defect held. A relaxation stops, often at its first step in the second functional, once it is predicted to gain under 4 meV more in the first or 8 meV in the second, and that gain is counted. One that runs out of steps may have up to 50 meV left. The size correction (after Kumagai and Oba) uses a static permittivity of 15 to 26 by axis. Of three sites it is on the one that is lowest at a charge of −1, by 0.08 and 0.41 eV in PBEsol. Its other charges were started only there, and on another site its levels may differ. Of the nine sites that O has, only three were calculated.", "N₂ and O₂ are taken as no richer than at 1000 K and 1 bar, and all else is at 0 K.", "The remaining notes are on the crystal's structure and ground state.", "With spin–orbit coupling a gap in r²SCAN is usually too narrow, so it needn't be nearer the real one than the gap without."], "caution": "Some of these results are doubtful; see the notes after them.", "structure": {"cell": {"a": 13.543, "b": 4.735, "c": 15.402, "beta": 117.67}, "sites": [["Bi", "4e", 0.1534, 0.1377, 0.3439], ["Bi", "4e", 0.3313, 0.1332, 0.6887], ["Se", "4e", 0.0682, 0.7165, 0.1234], ["Se", "4e", 0.3293, 0.6224, 0.5185], ["Se", "4e", 0.4286, 0.5934, 0.8673], ["O", "4e", 0.0452, 0.6505, 0.7181], ["O", "4e", 0.057, 0.0506, 0.4326], ["O", "4e", 0.1567, 0.0551, 0.6827], ["O", "4e", 0.2131, 0.7039, 0.4109], ["O", "4e", 0.288, 0.6789, 0.6061], ["O", "4e", 0.2976, 0.0359, 0.293], ["O", "4e", 0.3179, 0.2377, 0.0102], ["O", "4e", 0.4127, 0.5573, 0.3395], ["O", "4e", 0.4892, 0.0337, 0.3003]], "relaxed_in": "r²SCAN", "starting_structure": "a measured one from the Crystallography Open Database"}, "values": {"host_band_gap_eV": 4.78, "stable_charges": [1, 0, -1], "transition_levels": [{"charges": "+1/0", "above_valence_band_eV": 0.73, "below_conduction_band_eV": 4.04}, {"charges": "0/-1", "above_valence_band_eV": 1.54, "below_conduction_band_eV": 3.24}], "formation_energy_with_fermi_level_at_valence_band_top_eV": {"+1": 3.27, "0": 4.0, "-1": 5.54}, "formation_energy_with_fermi_level_in_mid_gap_eV": 3.15, "growth_for_these_energies": {"favours_the_defect": "most", "chemical_potentials_from_elements_at_0_K_eV": {"N": -1.03, "O": -1.28}, "in_equilibrium_with": ["N₂ gas at 1000 K and 1 bar", "elemental Se", "solid Bi₂O₂(SeO₃) from the Materials Project"]}, "unpaired_electrons": {"+1": 2, "0": 1, "-1": 0}, "capture_of_a_carrier": {"charge_before": 0, "captures": "electron", "zero_phonon_line_eV": 3.24, "relaxation_energy_eV": 1.16, "mean_phonon_energy_meV": 46, "huang_rhys_factor": 25.4, "classical_barrier_to_nonradiative_capture_eV": 0.93, "emission_peak_if_radiative_eV": 2.08, "emission_width_at_300_K_eV": 0.64}}, "ground_state": {"method": "r²SCAN", "program": "our DFT code", "energy_above_hull_meV_per_atom": 0, "magnetic_order": "none"}, "notes_on_the_results": {"notes": ["Aligned by the mean electrostatic potential, HSE06's valence-band top lies 0.52 eV below r²SCAN's, and its conduction-band bottom 0.30 eV above r²SCAN's, whose gap is 3.96 eV with the supercell's settings. These values leave out spin–orbit coupling, which narrows the ground state's gap by 0.72 eV. Unless it is said below, a deep level stays put while those edges move, so its depth changes by that edge's shift.", "At a charge of −1, it has 1 Se at 1.73 Å and 2 Bi at 2.27 Å, where O had 1 Se at 1.70 Å. At a charge of 0, with one unpaired electron and 76% of the atoms' spin on one N, it has 1 Se at 1.79 Å, where O had 1 Se at 1.70 Å. At a charge of +1, with two unpaired electrons and 63% of the atoms' spin on one N, it has 1 Se at 1.85 Å, where O had 1 Se at 1.70 Å.", "At a charge of 0 the defect can capture an electron from the conduction-band bottom, which frees 3.24 eV. The atoms then move, by 6.1 amu^½ Å in mass-weighted distance, and give 1.16 eV to phonons, so the emission peaks at 2.08 eV. Of that relaxation, 0.31 eV is the correction for the cell's size, mostly for the ions' polarisation beyond it. The motion and its forces are only those within the cell. By the forces that set off that motion, the phonons' mean energy is 46 meV, and so the Huang–Rhys factor is 25. That makes the band 0.54 eV wide at half its height in the cold, and 0.64 eV at 300 K. The two states' parabolas cross 0.93 eV up, which is the classical barrier to capture without light. Any error in HSE06's gap passes into these energies. Stiff modes rule the phonons' mean energy, so the Huang–Rhys factor is a lower bound. The electron is taken from its band's edge, though by this method it first traps itself in this crystal, by 1.30 eV, which would lower the zero-phonon line by as much. In our tests in GaN, this method's emission peaks were 0.15 to 0.9 eV too low.", "By this method, the last hole at a charge of +1 is bound hardly more deeply, if at all, than one that traps itself in the perfect crystal, which gains 0.66 eV with its self-interaction avoided. So it may belong or pass to the host, and that charge may not be stable. Each charge's spin was chosen in PBEsol, at a k-point that splits degenerate levels, so a higher one may be the true one. Only the nearest neighbours are listed, so longer bonds may be left out. In such a compound of Bi, HSE06's gap may be too wide as well as too narrow, and the levels' depths err with it. The edges' error also passes into the formation energies of charged states, and of those with a shallow or localised carrier.", "The remaining notes are on the crystal's structure and ground state.", "The ground state's band edges weren't searched for again with spin–orbit coupling, so its gap with that may be too wide.", "Without spin–orbit coupling, a wide gap in r²SCAN of an oxide of Bi is typically within about 10% of the measured edge of absorption."]}, "run_times": {"this_property": ["Our DFT code, HSE06 single point with band energies (56 atoms, 8 k-points, bands at 5 k-points): 7.0 min on 32 vCPUs (AMD EPYC).", "Our DFT code, r²SCAN single point with band energies (56 atoms, 30 k-points, bands at 4 k-points): 17 s on 16 vCPUs (AMD EPYC).", "Our DFT code, r²SCAN DFPT Γ-point phonons, permittivity and Born charges with their ground state (56 atoms, 15 k-points, further k-points of its own for the field's response): 7.0 min on 16 vCPUs (AMD EPYC).", "pydefect, finite-size charge corrections, 11 runs: 2 to 3 s each on 4 vCPUs (AMD EPYC), summing to 28 s.", "Its runs, timed or not, include those on the perfect crystal, and any on an element, but not those behind its hull of competing phases."]}}